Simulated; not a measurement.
{"formula": "Hf6PdSn2", "space_group": "P-62m", "property": "Bader charges", "method": {"name": "r²SCAN, with Bader's analysis of the density", "program": "our DFT code", "known_error": "In our tests on over 100 crystals, our DFT code's and VASP's mean charges of an element differed by 0.01 e in the median, and by about 0.3 e at most, in perchlorates, where our DFT code's match a calculation with all the electrons."}, "notes": ["Sites are numbered by element in the order of the structure's list, and are given only where an element's atoms differ by 0.05 e or more.", "A Bader charge is not an oxidation state: in a salt it's usually smaller, and in an alloy it also counts how the atoms share the space.", "Our own script averages the atoms' charges, and gives any maximum of the density on a bond between two like atoms of a non-metal or metalloid to those atoms.", "Electrons between the atoms, as in an electride, count as an atom's unless the density has a maximum there.", "The values leave out spin–orbit coupling."], "values": {"mean_charges_e": {"Hf": 0.95, "Pd": -2.3, "Sn": -1.7}, "charges_of_unlike_sites_e": {"Hf1": 0.88, "Hf2": 1.02}, "mean_basin_volumes_Å3": {"Hf": 18.2, "Pd": 24.7, "Sn": 28.4}}, "structure": {"cell": {"a": 7.94, "c": 3.495}, "sites": [["Hf", "3f", 0.398, 0, 0], ["Hf", "3g", 0.7444, 0, 0.5], ["Pd", "1a", 0, 0, 0], ["Sn", "2d", "1/3", "2/3", 0.5]], "relaxed_in": "r²SCAN", "starting_structure": "a calculated one from the Alexandria database"}, "ground_state": {"method": "r²SCAN", "program": "our DFT code", "energy_above_hull_meV_per_atom": 0, "magnetic_order": "none"}, "run_times": {"this_property": ["Our DFT code, r²SCAN single point with Bader charges (9 atoms, 686 k-points): 69 s on 4 vCPUs (AMD EPYC)."]}}